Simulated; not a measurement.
{"formula": "B6P", "space_group": "R-3m", "property": "relaxed structure and ground state", "method": {"name": "r²SCAN", "program": "dft", "in_general": "The crystal is relaxed with density functional theory in a plane-wave PAW code, using r²SCAN, a meta-GGA functional, with spin. DFT starts from a learned potential's guess (PET-MAD or PET-OMat) where that lies near the starting structure, and from the starting structure too where the guess goes far. A few collinear magnetic orders are tried wherever a moment survives, and the relaxation keeps the starting symmetry unless such an order lowers it. All this is at 0 K, for perfectly ordered crystals, without zero-point energy, spin–orbit coupling, a Hubbard U or long-range dispersion forces."}, "structure": {"cell": {"a": 5.98, "c": 11.829}, "sites": [["B", "18h", 0.1046, 0.8954, 0.3826], ["B", "18h", 0.1555, 0.8445, 0.5284], ["P", "6c", 0, 0, 0.0949]], "relaxed_in": "r²SCAN", "starting_structure": "a calculated one from the Materials Project", "before_relaxation": {"space_group": "R-3m", "cell": {"a": 5.979, "c": 11.828}, "sites": [["B", "18h", 0.1046, 0.8954, 0.3826], ["B", "18h", 0.1556, 0.8444, 0.5285], ["P", "6c", 0, 0, 0.0947]]}}, "values": {"volume_Å3_per_atom": 8.72, "density_g_per_cm3": 2.61, "formation_energy_eV_per_atom": -0.326, "cohesive_energy_eV_per_atom": 6.12, "band_gap_eV": 2.67, "least_direct_gap_eV": 2.74, "magnetic_order": "none"}, "notes_on_the_results": {"notes": ["Relaxed B₆P: space group R-3m, 14 atoms in the primitive cell, 8.72 Å³ per atom, 2.61 g/cm³", "Neighbours: B1 has 6 B at 1.74 to 1.88 Å. B2 has 5 B (2 at 1.75, 2 at 1.77 and 1 at 1.80 Å) and 1 P at 1.91 Å. P has 3 B at 1.91 Å and 1 P at 2.24 Å.", "Formation energy: −0.326 eV per atom, from α-rhombohedral B (space group R-3m) and black P (space group Cmce; measured enthalpies usually start from red P or else from white P, which lies higher).", "Magnetism: no moments survive from a start with parallel spins.", "Band gap (r²SCAN): 2.67 eV, indirect, from the zone-boundary point k = (0, 0, 1.5) to the zone-boundary point k = (0.5, 0, 0.5). The least direct gap is 2.74 eV, at the zone-boundary point k = (0.5, 0, 0.5). Here k is in the reciprocal axes of the conventional cell."]}, "run_times": {"this_calculation": ["r²SCAN single point, 2 runs (14 atoms): 7 s (80 k-points, spin-polarised) and 7 s (7×7×7 k-mesh) on 4 vCPUs (AMD EPYC).", "r²SCAN relaxation (14 atoms, 80 k-points, 6 steps): 9 s on 4 vCPUs (AMD EPYC).", "r²SCAN single point with band energies, 3 runs (14 atoms, 80 k-points): from 5 s (bands at 12 k-points) to 8 s (bands at 74 k-points) on 4 vCPUs (AMD EPYC), summing to 20 s.", "Together these used 2.9 vCPU-minutes."]}}